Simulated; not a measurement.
{"formula": "AgAu4In", "space_group": "Cmmm", "property": "Mössbauer parameters", "of": {"nucleus": "197Au"}, "method": {"name": "r²SCAN", "program": "dft", "known_error": "Those of linear gold(I) were 11 to 38% too small, and those of square-planar gold(III) up to 1.9 mm/s off, most of all where the measured one is near zero."}, "notes": ["Spin–orbit coupling is left out, which can move the gradients at and beside Au and In. In our tests it moved some heavy elements' by next to nothing, and Bi's in Bi₂Se₃ by over half.", "Where the asymmetry is near 1, the signs and Vzz's axis say little."], "structure": {"cell": {"a": 4.972, "b": 8.906, "c": 4.941}, "sites": [["Ag", "2a", 0, 0, 0], ["Au", "4i", 0, 0.334, 0], ["Au", "4j", 0, 0.1654, 0.5], ["In", "2c", 0.5, 0, 0.5]], "relaxed_in": "r²SCAN", "starting_structure": "a calculated one from the Alexandria database"}, "values": {"sites": {"Au1": {"isomer_shift_mm_per_s": null, "quadrupole_splitting_mm_per_s": -0.86, "Vzz_1e21_V_per_m2": -7.81, "asymmetry": 0.49, "Vzz_axis": "along b (along its bonds to Ag and Au)"}, "Au2": {"isomer_shift_mm_per_s": null, "quadrupole_splitting_mm_per_s": -0.65, "Vzz_1e21_V_per_m2": -5.44, "asymmetry": 0.88, "Vzz_axis": "along b (along its bonds to Au and In)"}}}, "ground_state": {"method": "r²SCAN", "program": "dft", "energy_above_hull_meV_per_atom": 29, "magnetic_order": "none"}, "notes_on_the_results": {"notes": ["The parameters are for atoms at rest. Velocities are for the γ ray of 77.3 keV. The splitting has the sign of eQVzz, for the ground level's tabulated quadrupole moment Q of +547 mb (Stone, IAEA, INDC(NDS)-0833, 2021). A site's number counts its element's sites in the structure's order.", "At Au1 the isomer shift comes out as +0.41 mm/s.", "At Au2 the isomer shift comes out as +0.77 mm/s.", "By Löwdin's projections in the DFT code, Au1's d orbitals hold 9.76 electrons, and dxy + dx²−y² − (dxz + dyz)/2 − dz² is 0.00, with z along the axis of Vzz; Au2's d orbitals hold 9.74 electrons, and dxy + dx²−y² − (dxz + dyz)/2 − dz² is +0.01, with z along the axis of Vzz. These counts move charge from anions to cations, so they compare only between sites with like neighbours, and to about 0.03 electron. A positive imbalance makes Vzz more positive, but uneven p orbitals, which aren't counted, often outweigh it.", "The isomer shift is against a source in Pt, from the density at the nucleus by a straight line that is fitted to the measured shifts of 12 sites. It misses those by nearly a fifth of their range, so the shift isn't given as a value.", "The remaining notes are on the crystal's structure and ground state.", "Another structure of this formula, one from Alexandria in space group C2/m, lies 14 meV per atom below the crystal."]}, "run_times": {"this_property": ["r²SCAN single point with electric field gradients (6 atoms, 3,744 k-points): 2.6 min on 4 vCPUs (Intel Xeon).", "r²SCAN single point with electric field gradients on a coarser k-mesh as a check (6 atoms, 1,800 k-points): 31 s on 4 vCPUs (Intel Xeon).", "r²SCAN single point (6 atoms, 800 k-points): 29 s on 4 vCPUs (AMD EPYC).", "Together these used 15 vCPU-minutes."]}}